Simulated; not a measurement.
{"formula": "Ba2LaNb5O15", "space_group": "P4/mbm", "property": "relaxed structure and formation energy", "method": {"name": "r²SCAN", "program": "dft", "known_error": "On oxides and halides in our tests, it missed measured formation enthalpies by 0.07 eV per atom and volumes by 1% on average. Its competing phases and elements may have used any of our builds. Put on one zero, their energies agreed within 0.13 meV per atom in nine of ten, but about one magnetic run in fifty ended in another state."}, "notes": ["A learned potential took the relaxation's first steps, and DFT finished it. No distortion of lower symmetry was looked for, except any that an order of spins or orbitals brings, so the crystal may be unstable against one.", "The hull is built from a list of measured and predicted phases of these elements, in the same method. Most of those were relaxed by a learned potential and then loosely by DFT, which in a few left the potential's cell as it was.", "In our tests the cohesive energies of 22 transition metals missed by 0.4 eV per atom on average, and a compound carries its elements' errors in proportion.", "The states at the Fermi level are averaged over about 0.1 eV.", "A label such as Nb1 counts that element's sites, in the structure's order.", "The formation energy is relative to bcc Ba, double hcp La, bcc Nb and O₂ molecules.", "Our list of phases has no other structure of this formula, so none was compared.", "The relaxed crystal is itself among the listed phases, one from the Materials Project."], "values": {"formation_energy_eV_per_atom": -3.162, "energy_above_hull_meV_per_atom": 5, "cohesive_energy_eV_per_atom": 6.76, "band_gap_eV": 0.0, "states_at_fermi_level_per_eV_per_atom": 0.15, "unenhanced_sommerfeld_coefficient_mJ_per_K2_per_mol_of_atoms": 0.36, "density_g_per_cm3": 5.88, "volume_Å3_per_atom": 13.73, "magnetic_order": "none", "dimensions_of_bonding": 3, "is_polar": false, "nearest_neighbours_Å": {"Nb–O": 1.95, "La–O": 2.71, "Ba–O": 2.79}, "neighbours": {"Ba": "9 O at 2.79 to 3.24 Å [6 more O at 3.48 to 3.50 Å]", "La": "12 O (8 at 2.71 and 4 at 2.72 Å) [LaO₁₂ cuboctahedron]", "Nb1 and Nb2": "6 O at 1.95 to 2.04 Å [NbO₆ octahedron, angles 80 to 100°]", "O1": "2 Nb at 1.99 Å (180° apart) and 2 Ba at 2.96 Å", "O2 and O4": "2 Nb at 1.95 to 2.00 Å (138 to 144° apart) and 2 Ba at 2.79 to 2.83 Å", "O3": "2 Nb at 2.00 Å (172° apart), 1 La at 2.72 Å and 1 Ba at 3.24 Å", "O5": "2 Nb at 2.00 and 2.04 Å (170° apart) and 2 La at 2.71 Å"}, "shortest_distances_of_other_pairs_Å": {"La–Nb": 3.48, "Ba–Nb": 3.57, "Nb–Nb": 3.73, "Ba–Ba": 3.99, "La–La": 3.99}, "lowest_mixture_of_other_formulas": [{"formula": "BaNb2O6", "space_group": "P2_1/c", "share_of_atoms": 0.562, "formation_energy_eV_per_atom": -3.121, "structure_is_from": "the Materials Project"}, {"formula": "LaNbO4", "space_group": "C2/c", "share_of_atoms": 0.196, "formation_energy_eV_per_atom": -3.424, "structure_is_from": "the Materials Project"}, {"formula": "Ba9Nb10O30", "space_group": "P-1", "share_of_atoms": 0.133, "formation_energy_eV_per_atom": -3.124, "structure_is_from": "the Materials Project"}, {"formula": "LaNb3O6", "space_group": "P-62m", "share_of_atoms": 0.109, "formation_energy_eV_per_atom": -2.992, "structure_is_from": "our own calculations"}], "energy_above_that_mixture_meV_per_atom": 5}, "structure": {"cell": {"a": 12.585, "c": 3.987}, "sites": [["Ba", "4g", 0.1666, 0.6666, 0], ["La", "2a", 0, 0, 0], ["Nb", "2c", 0, 0.5, 0.5], ["Nb", "8j", 0.0783, 0.2123, 0.5], ["O", "2d", 0, 0.5, 0], ["O", "4h", 0.2764, 0.7764, 0.5], ["O", "8i", 0.0781, 0.2014, 0], ["O", "8j", 0.0073, 0.6587, 0.5], ["O", "8j", 0.0627, 0.8677, 0.5]], "relaxed_in": "r²SCAN", "before_relaxation": {"source": "a calculated one from the Materials Project", "space_group": "P4/mbm", "cell": {"a": 12.749, "c": 4.045}, "sites": [["Ba", "4g", 0.1681, 0.6681, 0], ["La", "2a", 0, 0, 0], ["Nb", "2c", 0, 0.5, 0.5], ["Nb", "8j", 0.0768, 0.212, 0.5], ["O", "2d", 0, 0.5, 0], ["O", "4h", 0.2787, 0.7787, 0.5], ["O", "8i", 0.0759, 0.2002, 0], ["O", "8j", 0.0091, 0.6587, 0.5], ["O", "8j", 0.0633, 0.869, 0.5]]}}, "notes_on_the_results": {"notes": ["Through its 9 O, Ba shares faces with 2 Ba and 2 Nb, edges with 4 Nb, and corners with 1 Ba, 2 La and 4 Nb. Through its 12 O, La shares faces with 2 La and 8 Nb, and corners with 4 Ba. Through its 6 O, Nb1 shares faces with 4 Ba, and corners with 6 Nb (Nb–O–Nb 144 to 180°). Through its 6 O, Nb2 shares faces with 2 La, edges with 2 Ba, and corners with 2 Ba and 6 Nb (Nb–O–Nb 138 to 172°).", "No lower state came from starting with parallel or opposed spins. The first, coarse run had moments, which died in the relaxation.", "Its Fermi level lies about 0.7 eV above a gap of about 2.6 eV, with 4 electrons between them for every 46 atoms."]}, "run_times": {"relaxation_and_ground_state": ["The learned potential PET-MAD, first guess at the structure, which DFT may not use (46 atoms): 21 s on 4 vCPUs (AMD EPYC).", "r²SCAN single point, 10 runs: from 25 s (46 atoms, 16 k-points, spin-polarised) to 3.3 min (92 atoms, 16 k-points, spin-polarised, light settings) on 4 vCPUs (Intel Xeon), summing to 11 min.", "r²SCAN single point, 2 runs (46 atoms, 32 k-points, spin-polarised, light settings): 22 to 26 s each on 16 vCPUs (Intel Xeon).", "r²SCAN single point (92 atoms, 16 k-points, spin-polarised, light settings): 4 s on one H100 GPU.", "r²SCAN relaxation (46 atoms, 90 k-points, spin-polarised, 7 steps): 74 s on 16 vCPUs (AMD EPYC).", "r²SCAN relaxation (46 atoms, 90 k-points, spin-polarised, 7 steps): 7 s on one H100 GPU.", "r²SCAN single point with band energies (46 atoms, 80 k-points, bands at 64 k-points): 42 s on 16 vCPUs (AMD EPYC).", "Together these used 88 vCPU-minutes and 12 s of an H100."]}}